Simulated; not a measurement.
{"property": "migration barrier of a dopant or an impurity", "host": "YF3", "host_structure": "orthorhombic", "guest": "P", "defect": "interstitial P", "charge": 5, "unpaired_electrons": 0, "choice_of_charge": "A rough first look in r²SCAN tried the charges +5, +3, +1 and −1. This one was taken as the lowest of those over part of the gap. It needn't be the stable one at a given Fermi level.", "definition": "The highest point of the lowest path that was found on which the guest can travel without end in at least one direction, counted from the defect's lowest form (a form is a relaxed local minimum), at a fixed charge and spin. As for diffusion in equilibrium, the path needn't pass through that form, though a guest that starts there has to get out of it first. The guest may take a host atom's site while that atom stays beside it (within 3.3 Å for the lowest form, unless the path has a lower one, and about 4.6 Å on the way, or 0.3 Å more in the larger cell). It leaves out the energy to form the defect, and any trapping at others.", "method": "Plane-wave PAW DFT in our DFT code, on the host's r²SCAN lattice, with the supercell fixed and all atoms free. Forms were relaxed from many starts and joined by climbing-image elastic bands, in r²SCAN at 420 eV, in 64 sites with one mean-value k-point. The search then went on from its low forms and hops in 256 sites with the Γ point. In all it took 233 relaxations and 178 bands in r²SCAN. r²SCAN's barrier is from single points on the deciding structures, at 520 eV with one mean-value k-point. HSE06's adds to each of those the change from r²SCAN to HSE06 in the 64-site cell, where both relaxed the forms and the bands. HSE06 had no search of its own. The barrier has no spin polarisation. Single points at 420 eV, with the searches' k-points, then tested the lowest form and the highest saddle against r²SCAN's triplet and, if that lay under 2.5 eV above, against a start with opposite spins. Warnings about magnetism can come from those. A charged cell has a uniform background, and no correction, which would nearly cancel in a barrier. There is no zero-point, thermal, spin–orbit or added dispersion term.", "known_errors": "Against measured barriers of interstitials, r²SCAN missed 13 in covalent semiconductors, mostly silicon, by 0.11 eV on average (at worst 0.75 too low); 5 of H, Li and He in TiO₂, SnO₂ and In₂O₃ by 0.42 eV on average (at worst 1.15 too low); and 10 loosely measured ones, most in nitrides, by 0.43 eV on average (at worst 1.15 too low). HSE06 did about as well. None was of a halogen or in HfO₂, ZrO₂ or Al₂O₃, and a measured barrier can include trapping or be along a harder direction. The search can miss a lower form or path. A second one, with other random starts and twice the effort, moved 3 of 97 barriers by over 0.1 eV. VASP, on the same structures, came within 0.02 eV of 18 r²SCAN barriers of closed-shell defects in hosts with a gap, on average, and 0.11 at worst.", "doubts": ["Some of these results are doubtful; see the notes after them."], "migration_barrier_eV": {"r2SCAN": 2.75, "HSE06": 2.88}, "r2SCAN_barrier_is_for_travel": "along [0 1 0]", "directions": {"about": "These are r²SCAN's as relaxed, and those by extent count from form A. Directions and planes are in the conventional cell, and stand for their equivalents, which together may span more dimensions than one path does. All but the lowest had a lighter search, and so are upper bounds.", "r2SCAN_barriers_by_extent_of_travel_eV": {"along [0 1 0]": 2.75, "in all three dimensions": 3.31}}, "path": {"about": "Structures and energies here are r²SCAN's as relaxed, before the final single points, and energies count from form A. A letter stands for all of a form's copies by symmetry, and a hop may be taken either way. Up to five of the lowest forms are listed, with those on the path. Other atoms than those named may lie well off their sites.", "forms": {"A": {"r2SCAN_energy_eV": 0.0, "is": "P between the sites. Nearest to the guest are 6 F at 1.60 to 1.61 Å."}, "B": {"r2SCAN_energy_eV": 0.68, "is": "P between the sites. Nearest to the guest are 6 F at 1.58 to 1.63 Å."}, "C": {"r2SCAN_energy_eV": 0.83, "is": "P between the sites. Nearest to the guest are 6 F at 1.58 to 1.64 Å."}, "D": {"r2SCAN_energy_eV": 0.88, "is": "P between the sites. Nearest to the guest are 6 F at 1.58 to 1.62 Å."}, "E": {"r2SCAN_energy_eV": 1.19, "is": "P between the sites. Nearest to the guest are 6 F at 1.57 to 1.63 Å."}, "F": {"r2SCAN_energy_eV": 1.4, "is": "P between the sites, with a displaced F atom 1.6 Å from it. Nearest to the guest are 6 F at 1.56 to 1.62 Å."}}, "hops": [{"hop": 1, "between": ["A", "F"], "largest_moves": "F by 2.0 Å, F by 1.7 Å, F by 1.4 Å and F by 1.2 Å", "r2SCAN_energies_along_it_eV": [0.0, 0.12, 0.62, 2.09, 2.6, 1.97, 1.52, 1.47, 1.43, 1.4]}, {"hop": 2, "between": ["F", "D"], "largest_moves": "F by 1.9 Å, F by 1.6 Å, F by 1.4 Å and P by 1.3 Å", "r2SCAN_energies_along_it_eV": [1.4, 1.45, 1.49, 1.58, 1.95, 2.75, 1.76, 1.01, 0.88], "is_the_highest": true}, {"hop": 3, "between": ["E", "D"], "largest_moves": "F by 1.3 Å, F by 1.2 Å and P by 0.9 Å", "r2SCAN_energies_along_it_eV": [1.19, 1.27, 1.86, 2.53, 2.48, 2.44, 1.72, 0.9, 0.88]}, {"hop": 4, "between": ["E", "E"], "largest_moves": "Y by 1.2 Å", "r2SCAN_energies_along_it_eV": [1.19, 1.3, 1.45, 1.35, 1.19]}], "a_sequence_of_hops_that_repeats": [1, 2, 3, 4, 3, 2, 1], "at_the_highest_saddle": "Nearest to the guest are 5 F at 1.56 to 1.59 Å."}, "r2SCAN_as_relaxed_by_sites_in_the_supercell_eV": {"64": 2.64, "256": 2.75, "64, for the larger cell's form and saddle": 2.64}, "structures": {"about": "The cells are the host's r²SCAN ones. The atoms are those within 4.5 Å of the guest, in Å from it, as r²SCAN relaxed them. The saddle needn't lie beside the lowest form.", "space_group": "Pnma (62)", "conventional_cell_ang": [[6.374, 0.0, 0.0], [0.0, 6.862, 0.0], [0.0, 0.0, 4.377]], "supercell_ang": [[12.748, 0.0, -8.754], [-12.748, 0.0, -8.754], [0.0, 13.723, 8.754]], "lowest_form": ["P 0.00 0.00 0.00", "F 1.39 -0.45 0.64", "F -1.39 0.45 -0.64", "F -0.24 -1.50 -0.53", "F 0.24 1.50 0.53", "F 0.82 0.37 -1.34", "F -0.82 -0.37 1.34", "F 0.91 0.42 2.84", "F -0.91 -0.42 -2.84", "Y -2.54 -2.07 0.45", "Y 2.54 2.07 -0.45", "F -0.82 -2.83 1.67", "F 0.82 2.83 -1.67", "Y -1.16 1.95 -2.62", "Y 1.16 -1.95 2.62", "Y -0.85 1.92 2.79", "Y 0.85 -1.92 -2.79", "F 2.74 -1.66 -1.62", "F -2.74 1.66 1.62", "F -2.11 2.88 -0.71", "F 2.11 -2.88 0.71", "F -3.24 -1.66 -1.68", "F 3.24 1.66 1.68", "F -4.00 -0.41 0.50", "F 4.00 0.41 -0.50", "F 1.11 3.00 2.69", "F -1.11 -3.00 -2.69", "F -1.00 3.81 1.59", "F 1.00 -3.81 -1.59", "F 3.26 -1.53 2.51", "F -3.26 1.53 -2.51", "F -2.16 0.40 3.80", "F 2.16 -0.40 -3.80", "Y -4.07 1.77 -0.23", "Y 4.07 -1.77 0.23", "F -0.28 -1.67 4.15", "F 0.28 1.67 -4.15"], "highest_saddle": ["P 0.00 0.00 0.00", "F 1.05 -0.16 -1.14", "F -1.27 -0.63 -0.67", "F -0.31 -0.77 1.34", "F 1.06 0.85 0.83", "F -0.57 1.40 -0.50", "F 0.47 -2.18 -0.29", "F -1.88 0.96 1.44", "F 2.76 -1.03 0.53", "F -0.24 -1.11 -2.80", "F 1.60 2.07 -1.76", "Y -0.43 1.19 -2.89", "Y -0.11 1.32 2.96", "F 1.60 -0.28 2.88", "Y -1.81 -2.79 0.38", "Y 3.26 1.14 -0.33", "F -0.31 3.11 1.60", "F -2.49 1.04 -2.29", "F -3.41 -1.18 0.54", "Y -3.55 0.99 -0.13", "Y 1.73 -2.48 2.16", "Y 1.53 -2.59 -2.56", "F -0.24 -3.58 1.70", "F -2.62 -2.46 -1.71", "F 1.85 2.32 2.76", "F -1.48 -0.22 3.79", "F -0.49 3.29 -2.48", "F 2.80 3.14 0.48", "F -2.56 -2.45 2.55", "F 0.56 4.45 -0.34"]}, "notes_on_the_results": {"doubts": ["1 of the search's elastic bands or relaxations gave no result, which could hide a lower path."]}, "warnings_in_any_run_including_those_set_aside": {"cutoff_below_recommended": "The cutoff of 420 eV is below the recommended 500 eV.", "changed_spin": "The magnetic moment of an atom or the cell changed by 0.1 Bohr magnetons between two SCF runs.", "neb_end_point": "The last end point has a residual force of 0.815 eV/Å, so the barrier from this end point is underestimated.", "changed_orbitals": "An atom's p, d or f electrons moved to other orbitals or atoms between two SCF runs."}, "run_times": ["a first look at one charge, with several r²SCAN relaxations side by side, in our DFT code (65 atoms): 233 s on 16 vCPUs (AMD EPYC).", "a stretch of the search, which is many r²SCAN relaxations and elastic bands, in our DFT code, 4 runs (65 to 257 atoms): 2,941 to 6,436 s each on 16 vCPUs (AMD EPYC).", "r²SCAN single point, in our DFT code, 2 runs (65 atoms): 15 to 16 s each on 16 vCPUs (AMD EPYC).", "r²SCAN single point, at the higher cutoff and on the finer mesh, in our DFT code, 3 runs (257 atoms): 86 to 91 s each on 16 vCPUs (AMD EPYC).", "relaxations in r²SCAN and then in HSE06, in our DFT code (65 atoms): 62 s on 16 vCPUs (AMD EPYC).", "elastic bands in r²SCAN and then in HSE06, with their ends' relaxations, in our DFT code, 2 runs (65 atoms): 297 to 434 s each on 16 vCPUs (AMD EPYC).", "HSE06 single point, in our DFT code (65 atoms): 36 s on 16 vCPUs (AMD EPYC).", "r²SCAN single points that test a closed shell against spin-polarised states, in our DFT code, 3 runs (65 to 257 atoms): 38 to 214 s each on 16 vCPUs (AMD EPYC)."]}